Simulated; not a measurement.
{"formula": "Ag3Al2F9", "space_group": "R-3c", "property": "refractive index and optical absorption", "method": {"name": "r²SCAN by independent particles, moved to HSE06's gap, without excitons, local fields, phonons or spin–orbit coupling", "program": "dft", "known_error": "In our tests on 54 crystals with direct gaps over 1.2 eV, it missed the refractive index measured below the gap by 3% on average, while Abbe numbers were about a quarter too high, and absorption near the edge was often only half the measured."}, "notes": ["The onsets rest on HSE06's gap, which is too narrow in such halides, and leave out excitons, which lower a real edge and so take back part of that error. In our tests on five, that gap lay from 1.5 eV under the measured edge of absorption to 0.3 above it.", "The remaining notes are on the crystal's structure and ground state.", "r²SCAN puts Cu's and Ag's filled d levels too high, so such a compound's gap is typically 1 to 2 eV too narrow, and can close."], "caution": "Some of these results are doubtful; see the notes after them.", "structure": {"cell": {"a": 9.382, "c": 13.345}, "sites": [["Ag", "18e", 0.3454, 0, 0.25], ["Al", "12c", 0, 0, 0.1502], ["F", "18e", 0.855, 0, 0.25], ["F", "36f", 0.0056, 0.1676, 0.4091]], "relaxed_in": "r²SCAN", "starting_structure": "a calculated one from the Alexandria database"}, "values": {"refractive_index_at_long_wavelengths": 1.56, "electronic_permittivity": 2.44, "refractive_index_at_589_nm": 1.57, "refractive_index_at_589_nm_by_polarisation": {"across c": 1.58, "along c": 1.56}, "birefringence_at_long_wavelengths": 0.017, "birefringence_at_589_nm": 0.018, "abbe_number": 70, "onset_of_direct_absorption_at_1_per_μm_eV": 5.27, "onset_above_band_gap_eV": 0.82, "onset_of_direct_absorption_at_10_per_μm_eV": 7.1, "direct_absorption_at_589_nm_per_μm": 0, "efficiency_of_an_ideal_solar_cell_0.5_μm_thick_by_direct_absorption_percent": 0.0}, "ground_state": {"method": "r²SCAN", "program": "dft", "energy_above_hull_meV_per_atom": 90, "magnetic_order": "none"}, "notes_on_the_results": {"notes": ["Every transition is moved up by 1.57 eV, which makes the least direct gap 4.54 eV, as in HSE06. The band gap in HSE06 is 4.45 eV, and without phonons nothing is absorbed between the two.", "The transition across r²SCAN's least direct gap, at Γ, is forbidden or nearly so: its Kane energy 2|p|²/m is under 0.01 eV. The first transition at that point whose mean Kane energy is 1 eV or more lies 2.33 eV higher.", "Direct absorption that is under 1 per μm, but can still matter in a thick piece, begins at the least direct gap of 4.54 eV.", "Some polarisation reaches 1 per μm at 5.23 eV, and at 5.45 eV all of them do, a spread of 0.22 eV. By axis, it is first reached at 5.23 eV across c and 5.45 eV along c.", "Up to 12 eV, the mean ε₂, smoothed by 0.1 eV, has peaks of 0.90 at 7.8 eV, 1.9 at 10.8 eV and 1.9 at 11.7 eV.", "Spin–orbit coupling, which is left out, narrows the least direct gap by 0.18 eV, and may move the onsets by as much."]}, "run_times": {"this_property": ["HSE06 single point with band energies (28 atoms, 32 k-points, bands at 1 k-point): 38 s on 16 vCPUs (AMD EPYC).", "r²SCAN single point with independent-particle optics (28 atoms, 54 k-points, 203 bands, k·p interpolation between the k-points): 86 s on 4 vCPUs (AMD EPYC).", "r²SCAN single point with independent-particle optics (28 atoms, 54 k-points, 1 k-point for the optics, 42 empty bands): 23 s on 4 vCPUs (AMD EPYC).", "Together these used 17 vCPU-minutes."]}}